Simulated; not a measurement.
{"material": "amorphous Ca₀.₈Si₀.₂O₁.₂ on monolayer WSe₂", "family": "amorphous insulators on monolayer channels", "design": {"channel": "WSe2", "host": "Ca", "guest": "Si", "share": 0.2, "nitrogen": 0}, "what": "one periodic stack of amorphous Ca₀.₈Si₀.₂O₁.₂ and monolayer WSe₂, with two interfaces", "formula": "Ca48W12H8O76Se24Si12", "method": "A stack is periodic, with one perfect trigonal prismatic sheet of 12 formula units between the two faces of a film of the insulator. The film was melted and quenched alone by the learned potential PET-MAD, with every mass set to 25 u, and four hydrogens on each face, which extra anions balance (two H₂O in an oxide). Restraints kept it within 21 Å, the anions apart, and each hydrogen on an anion near its face. That potential, with D3's dispersion, laid the sheet on the film and set the stack's height. Then r²SCAN+rVV10 relaxed its atoms for up to about eight steps at Γ, and r²SCAN at one other k-point lined up the sheet and the film's middle by the potentials at their atoms. The insulator's edges are medians over 6 cells of the glass alone, which PET-MAD quenched and r²SCAN relaxed. They are from PBE0 with 1/ε∞ of exact exchange, in one snapshot of PET-MAD's zero-point and 300 K vibrations. The sheet is cut from the 2H crystal, as r²SCAN+rVV10 relaxes that. Its edges are the free sheet's in HSE06, each moved as spin–orbit coupling moves r²SCAN's. The code is our DFT code, but for the crystal, the spin–orbit shifts and the glass's ε∞, which are VASP's.", "check_against_measurements": {"summary": "This method failed its check, against 20 barriers for holes by photoemission on MoS₂ and WS₂ of one or more layers. A change of insulator was 1.31 eV off (root mean square), where 0.5 was allowed and predicting no change gives 1.28. The values were 1.0 eV off, and the worst, one each of TiO₂ and ZnO, 2.5 eV. Three changes of channel on silica were 0.95 eV off, against 0.57. Six conduction edges by internal photoemission were from 0.4 eV too low to 1.4 eV too high. These figures are from before hydrogen was tethered to the anions in the melt. The channel's gap, which the barrier for electrons subtracts, is unchecked, as are the density, the permittivity and the bonds.", "properties": {}}, "caveats": ["The barriers rest on the dipoles of the film's faces, which the potential and the assumed amount of hydrogen set, and the standard errors leave that out. The potential feels no long-range field, and nothing keeps a film unpolarised. So a stack's barriers are for the film's middle, between faces whose own can differ by 2 eV. An insulator that is grown on a sheet may meet it quite differently, and its screening of the sheet's gap isn't included.", "A stack has a gap if r²SCAN gives it over 0.3 eV at its one k-point. The others are averaged in, and the mean is unsound if they are the majority.", "By our own rule, a cell is partly crystallised if its cations' strongest Bragg peak is over half a perfect crystal's. Glassy ones have 0.15 to 0.4 of it, and some lie between.", "The hybrid's gaps of these glasses can miss those of real films by about 2 eV either way. Silica's is 9.9 eV against a measured 8.9 (Afanas'ev and Stesmans, 2000).", "The quick quench leaves defects in some films, such as molecules of water, or silicon with under four anions."], "this_stack": {"electron_barrier_ev": 2.761, "hole_barrier_ev": 1.391, "r2scan_gap_at_one_k_point_ev": 0.994}, "mean_of_all_stacks": {"electron_barrier_ev": 2.798, "hole_barrier_ev": 1.356, "percent_with_a_gap": 100.0}, "partly_crystallised": false, "strongest_bragg_peak_of_the_cations": 0.207, "closest_pair_across_without_hydrogen": {"atoms": "Se–O", "angstrom": 2.91}, "hydrogens_on_no_anion": 0, "oxygens_with_two_or_more_hydrogens": 0, "silicons_with_under_four_anions": 0, "quench_ps": 15.0, "structure_from_learned_potential": {"lattice_angstrom": [[11.424, 0.0, 0.0], [-5.712, 9.894, 0.0], [0.0, 0.0, 26.16]], "sites_fractional": [["W", 0.1557, 0.6634, 0.0653], ["Se", 0.8236, 0.3311, 0.0039], ["Se", 0.8231, 0.3289, 0.13], ["W", 0.3233, 0.9972, 0.0655], ["Se", 0.9886, 0.662, 0.0025], ["Se", 0.9903, 0.6659, 0.129], ["W", 0.1563, 0.1639, 0.0651], ["Se", 0.822, 0.8286, 0.0007], ["Se", 0.8211, 0.8295, 0.1255], ["W", 0.3221, 0.4966, 0.0652], ["Se", 0.991, 0.1649, 0.001], ["Se", 0.9883, 0.1618, 0.1286], ["W", 0.4897, 0.8302, 0.0647], ["Se", 0.1557, 0.4967, 0.0017], ["Se", 0.1552, 0.497, 0.1286], ["W", 0.4878, 0.3283, 0.0664], ["Se", 0.1577, 0.9975, 0.0011], ["Se", 0.1549, 0.9963, 0.1282], ["W", 0.6541, 0.662, 0.0646], ["Se", 0.3237, 0.3303, 0.0018], ["Se", 0.3215, 0.33, 0.129], ["W", 0.8226, 0.9977, 0.0638], ["Se", 0.4881, 0.6623, 0.001], ["Se", 0.4895, 0.6637, 0.1285], ["W", 0.6558, 0.1629, 0.0661], ["Se", 0.3223, 0.83, 0.0015], ["Se", 0.3233, 0.8299, 0.1287], ["W", 0.8241, 0.4968, 0.0669], ["Se", 0.4902, 0.1639, 0.0022], ["Se", 0.4892, 0.1625, 0.1299], ["W", 0.9901, 0.8303, 0.0643], ["Se", 0.6565, 0.4931, 0.0044], ["Se", 0.6556, 0.4975, 0.1295], ["W", 0.9899, 0.3299, 0.0656], ["Se", 0.6554, 0.9981, 0.0011], ["Se", 0.6566, 0.9954, 0.1287], ["O", 0.8973, 0.4048, 0.2749], ["O", 0.6961, 0.2693, 0.6641], ["O", 0.9529, 0.5974, 0.8784], ["O", 0.4413, 0.0373, 0.6982], ["O", 0.389, 0.3352, 0.8343], ["O", 0.2264, 0.6855, 0.4196], ["O", 0.9101, 0.8814, 0.2378], ["Ca", 0.1792, 0.8464, 0.491], ["Ca", 0.7582, 0.4661, 0.511], ["O", 0.6728, 0.9496, 0.3477], ["Ca", 0.3235, 0.7105, 0.2539], ["O", 0.6708, 0.9754, 0.663], ["Ca", 0.4684, 0.5559, 0.8442], ["Ca", 0.0431, 0.6153, 0.5802], ["Ca", 0.1644, 0.7901, 0.3606], ["O", 0.7002, 0.5086, 0.6522], ["O", 0.205, 0.3336, 0.3444], ["O", 0.4666, 0.8259, 0.6041], ["O", 0.1123, 0.9066, 0.4243], ["O", 0.1012, 0.5718, 0.7946], ["Ca", 0.4264, 0.7964, 0.4564], ["O", 0.7285, 0.2695, 0.8849], ["Ca", 0.3584, 0.1793, 0.6767], ["O", 0.8872, 0.1109, 0.4871], ["O", 0.9259, 0.0584, 0.7253], ["Si", 0.5805, 0.0905, 0.4891], ["Ca", 0.0266, 0.0327, 0.4757], ["Si", 0.1072, 0.2622, 0.3928], ["Ca", 0.3628, 0.0322, 0.7776], ["O", 0.0143, 0.6641, 0.2488], ["O", 0.6641, 0.2481, 0.4713], ["Ca", 0.3068, 0.5663, 0.3676], ["Ca", 0.8398, 0.7293, 0.6364], ["Ca", 0.8965, 0.4027, 0.8228], ["Si", 0.159, 0.9782, 0.5987], ["Ca", 0.2891, 0.3457, 0.7582], ["O", 0.4321, 0.1576, 0.3511], ["O", 0.1528, 0.0021, 0.5375], ["Ca", 0.5436, 0.0709, 0.6204], ["Ca", 0.5859, 0.3166, 0.4022], ["Si", 0.8312, 0.7548, 0.5277], ["O", 0.2547, 0.1375, 0.2607], ["O", 0.2006, 0.234, 0.4366], ["O", 0.4298, 0.7661, 0.6971], ["O", 0.6465, 0.1811, 0.2721], ["O", 0.7652, 0.2714, 0.3609], ["O", 0.5612, 0.3095, 0.5887], ["Ca", 0.9346, 0.3569, 0.6648], ["Ca", 0.8883, 0.7525, 0.3984], ["O", 0.145, 0.5659, 0.3061], ["O", 0.9471, 0.713, 0.5261], ["Ca", 0.7125, 0.9308, 0.5193], ["Si", 0.6963, 0.3789, 0.625], ["Ca", 0.5848, 0.0439, 0.8558], ["O", 0.4617, 0.3511, 0.4656], ["Si", 0.0024, 0.5609, 0.2927], ["O", 0.0958, 0.5832, 0.6634], ["O", 0.1034, 0.3165, 0.7029], ["O", 0.8831, 0.2656, 0.7498], ["O", 0.3385, 0.4923, 0.453], ["Si", 0.3854, 0.6936, 0.5649], ["Ca", 0.1609, 0.5163, 0.4783], ["O", 0.2775, 0.3114, 0.5326], ["O", 0.0408, 0.9044, 0.8297], ["Ca", 0.8236, 0.6755, 0.2808], ["O", 0.7487, 0.5319, 0.4291], ["Ca", 0.994, 0.6294, 0.732], ["Ca", 0.2048, 0.08, 0.3595], ["Ca", 0.2685, 0.836, 0.6707], ["Si", 0.6028, 0.7854, 0.3491], ["Ca", 0.8305, 0.6941, 0.8386], ["O", 0.3321, 0.5566, 0.598], ["O", 0.6468, 0.5603, 0.8885], ["Ca", 0.1748, 0.1357, 0.8394], ["Ca", 0.5088, 0.0142, 0.3277], ["O", 0.9983, 0.104, 0.3819], ["Si", 0.3215, 0.3519, 0.4736], ["Ca", 0.5177, 0.5155, 0.6084], ["Ca", 0.8841, 0.9812, 0.3098], ["O", 0.3218, 0.0336, 0.6073], ["Si", 0.792, 0.2525, 0.3001], ["O", 0.3064, 0.8785, 0.2917], ["Ca", 0.8073, 0.1188, 0.4082], ["O", 0.9482, 0.6002, 0.3443], ["O", 0.1238, 0.0761, 0.6333], ["O", 0.7284, 0.7567, 0.3387], ["O", 0.2811, 0.4947, 0.2328], ["Ca", 0.1876, 0.3049, 0.6139], ["O", 0.3763, 0.3879, 0.6717], ["Ca", 0.7315, 0.8627, 0.7508], ["Ca", 0.2719, 0.5441, 0.6915], ["O", 0.6902, 0.6152, 0.5422], ["Ca", 0.898, 0.0411, 0.6369], ["Ca", 0.1435, 0.7729, 0.839], ["Si", 0.5515, 0.8193, 0.6561], ["Ca", 0.3877, 0.1796, 0.5341], ["O", 0.81, 0.812, 0.4728], ["Ca", 0.0554, 0.9431, 0.7423], ["O", 0.0724, 0.232, 0.8002], ["Si", 0.9943, 0.2148, 0.7469], ["O", 0.8516, 0.8715, 0.5699], ["O", 0.6208, 0.9461, 0.7894], ["O", 0.0451, 0.3527, 0.4131], ["O", 0.0796, 0.8228, 0.6199], ["Ca", 0.6693, 0.5541, 0.7345], ["O", 0.3641, 0.895, 0.8435], ["Ca", 0.0961, 0.3544, 0.2749], ["O", 0.9612, 0.472, 0.4982], ["O", 0.8341, 0.431, 0.5916], ["Ca", 0.9074, 0.457, 0.4115], ["O", 0.1764, 0.8285, 0.746], ["O", 0.2512, 0.1338, 0.7531], ["O", 0.6468, 0.6741, 0.7953], ["Ca", 0.1318, 0.9002, 0.2503], ["Ca", 0.4878, 0.25, 0.273], ["Ca", 0.4059, 0.7783, 0.7825], ["O", 0.61, 0.9959, 0.4506], ["O", 0.4161, 0.0202, 0.4908], ["O", 0.6133, 0.4751, 0.2848], ["O", 0.4997, 0.7207, 0.522], ["Ca", 0.6542, 0.1193, 0.7347], ["O", 0.4747, 0.7183, 0.3095], ["O", 0.6199, 0.7248, 0.653], ["Ca", 0.5859, 0.6025, 0.461], ["O", 0.6447, 0.0849, 0.5445], ["O", 0.9685, 0.2408, 0.6043], ["O", 0.2604, 0.7019, 0.5372], ["O", 0.8843, 0.1812, 0.2937], ["O", 0.0297, 0.8825, 0.3247], ["Ca", 0.5988, 0.3553, 0.8425], ["O", 0.5725, 0.1811, 0.7997], ["O", 0.5302, 0.7178, 0.4036], ["O", 0.8665, 0.7524, 0.7177], ["Ca", 0.8697, 0.2624, 0.5351], ["O", 0.3327, 0.5569, 0.7785], ["O", 0.7961, 0.5086, 0.7862], ["H", 0.3485, 0.4834, 0.2154], ["H", 0.8725, 0.8877, 0.2058], ["H", 0.5624, 0.5163, 0.2965], ["H", 0.2216, 0.1771, 0.2364], ["H", 0.763, 0.2959, 0.919], ["H", 0.1734, 0.5484, 0.7907], ["H", 0.941, 0.5854, 0.9146], ["H", 0.6534, 0.5463, 0.9243]]}, "structure_after_r2scan": {"lattice_angstrom": [[11.424, 0.0, 0.0], [-5.712, 9.894, 0.0], [0.0, 0.0, 26.16]], "sites_fractional": [["W", 0.0849, 0.5895, 0.0687], ["Se", 0.7528, 0.257, 0.0063], ["Se", 0.753, 0.2568, 0.1336], ["W", 0.2541, 0.9241, 0.0679], ["Se", 0.9175, 0.5885, 0.0055], ["Se", 0.9189, 0.5905, 0.133], ["W", 0.0862, 0.0908, 0.068], ["Se", 0.7542, 0.7585, 0.0039], ["Se", 0.7504, 0.7543, 0.1311], ["W", 0.2528, 0.4251, 0.0675], ["Se", 0.9195, 0.0913, 0.0045], ["Se", 0.9198, 0.0905, 0.1322], ["W", 0.4204, 0.7571, 0.0672], ["Se", 0.0844, 0.4238, 0.0042], ["Se", 0.0873, 0.4241, 0.1324], ["W", 0.4184, 0.2557, 0.0684], ["Se", 0.0867, 0.9237, 0.0041], ["Se", 0.0873, 0.9241, 0.1312], ["W", 0.5861, 0.5898, 0.0667], ["Se", 0.2527, 0.2568, 0.0041], ["Se", 0.2522, 0.2591, 0.1316], ["W", 0.7529, 0.9239, 0.0681], ["Se", 0.4198, 0.5905, 0.0028], ["Se", 0.4214, 0.5908, 0.1303], ["W", 0.5858, 0.0902, 0.0691], ["Se", 0.2513, 0.7559, 0.0042], ["Se", 0.2539, 0.7566, 0.1318], ["W", 0.7522, 0.423, 0.0695], ["Se", 0.4202, 0.0903, 0.0043], ["Se", 0.4191, 0.0903, 0.1327], ["W", 0.9194, 0.7566, 0.0682], ["Se", 0.5856, 0.4202, 0.0049], ["Se", 0.5843, 0.4237, 0.1323], ["W", 0.9199, 0.2575, 0.0689], ["Se", 0.5871, 0.9255, 0.0042], ["Se", 0.5858, 0.9225, 0.1323], ["O", 0.9094, 0.4216, 0.2726], ["O", 0.7167, 0.2891, 0.664], ["O", 0.9844, 0.6227, 0.8806], ["O", 0.4615, 0.0572, 0.6981], ["O", 0.4136, 0.3559, 0.8343], ["O", 0.241, 0.7018, 0.4188], ["O", 0.9194, 0.8959, 0.2338], ["Ca", 0.1955, 0.8626, 0.4901], ["Ca", 0.7761, 0.4853, 0.5109], ["O", 0.6798, 0.9628, 0.3448], ["Ca", 0.3328, 0.7255, 0.2555], ["O", 0.6908, 0.9962, 0.6622], ["Ca", 0.4938, 0.5762, 0.8438], ["Ca", 0.0621, 0.6341, 0.58], ["Ca", 0.175, 0.8016, 0.36], ["O", 0.7203, 0.5279, 0.6524], ["O", 0.2193, 0.3493, 0.3417], ["O", 0.487, 0.8444, 0.6029], ["O", 0.1259, 0.9212, 0.4229], ["O", 0.127, 0.5931, 0.7944], ["Ca", 0.4423, 0.8143, 0.4554], ["O", 0.7571, 0.293, 0.8847], ["Ca", 0.377, 0.1984, 0.6762], ["O", 0.9033, 0.1294, 0.4857], ["O", 0.9458, 0.0767, 0.7259], ["Si", 0.5982, 0.1085, 0.4881], ["Ca", 0.0434, 0.0516, 0.4772], ["Si", 0.1212, 0.2779, 0.3903], ["Ca", 0.3844, 0.0526, 0.7774], ["O", 0.0306, 0.6824, 0.2471], ["O", 0.6832, 0.2659, 0.4694], ["Ca", 0.3192, 0.58, 0.3681], ["Ca", 0.8606, 0.7483, 0.6356], ["Ca", 0.9238, 0.4234, 0.8223], ["Si", 0.1786, 0.996, 0.598], ["Ca", 0.3113, 0.3665, 0.7579], ["O", 0.4453, 0.1799, 0.3498], ["O", 0.1725, 0.0192, 0.5367], ["Ca", 0.5634, 0.0911, 0.62], ["Ca", 0.5967, 0.3324, 0.4035], ["Si", 0.8486, 0.7731, 0.5269], ["O", 0.2729, 0.1535, 0.2545], ["O", 0.2139, 0.2484, 0.4338], ["O", 0.4503, 0.7856, 0.6963], ["O", 0.6565, 0.2012, 0.2689], ["O", 0.7764, 0.2834, 0.3579], ["O", 0.5804, 0.3289, 0.5886], ["Ca", 0.9545, 0.376, 0.6648], ["Ca", 0.9, 0.7693, 0.3978], ["O", 0.1548, 0.5824, 0.3067], ["O", 0.9642, 0.7309, 0.5247], ["Ca", 0.7293, 0.9487, 0.5197], ["Si", 0.7159, 0.3982, 0.6249], ["Ca", 0.6088, 0.0649, 0.8544], ["O", 0.4742, 0.3659, 0.4658], ["Si", 0.0131, 0.5773, 0.2913], ["O", 0.1163, 0.6024, 0.6631], ["O", 0.1236, 0.3352, 0.703], ["O", 0.9036, 0.2843, 0.7501], ["O", 0.3513, 0.5065, 0.4514], ["Si", 0.4046, 0.7116, 0.5639], ["Ca", 0.1756, 0.5322, 0.4777], ["O", 0.2839, 0.322, 0.5304], ["O", 0.0639, 0.9239, 0.83], ["Ca", 0.8366, 0.694, 0.2791], ["O", 0.7613, 0.5481, 0.4285], ["Ca", 0.018, 0.651, 0.7318], ["Ca", 0.2164, 0.0935, 0.3608], ["Ca", 0.2894, 0.8564, 0.6699], ["Si", 0.6139, 0.7988, 0.347], ["Ca", 0.8557, 0.7133, 0.84], ["O", 0.3525, 0.575, 0.5972], ["O", 0.6731, 0.5783, 0.8923], ["Ca", 0.1985, 0.1561, 0.8377], ["Ca", 0.5227, 0.0373, 0.3271], ["O", 0.0104, 0.1206, 0.3789], ["Si", 0.3327, 0.3652, 0.4721], ["Ca", 0.5393, 0.5362, 0.6095], ["Ca", 0.8946, 0.9972, 0.3073], ["O", 0.3414, 0.0517, 0.6069], ["Si", 0.8023, 0.2678, 0.2968], ["O", 0.3196, 0.8951, 0.2926], ["Ca", 0.8203, 0.1334, 0.407], ["O", 0.956, 0.6153, 0.3423], ["O", 0.1436, 0.0944, 0.6326], ["O", 0.7428, 0.7748, 0.3371], ["O", 0.2837, 0.5088, 0.2285], ["Ca", 0.2062, 0.324, 0.6129], ["O", 0.3955, 0.4073, 0.6717], ["Ca", 0.7497, 0.8799, 0.7507], ["Ca", 0.2935, 0.5632, 0.6909], ["O", 0.7078, 0.634, 0.542], ["Ca", 0.9184, 0.0601, 0.6371], ["Ca", 0.1669, 0.7938, 0.839], ["Si", 0.5722, 0.8397, 0.6553], ["Ca", 0.405, 0.1981, 0.5341], ["O", 0.825, 0.8296, 0.4721], ["Ca", 0.0757, 0.962, 0.7427], ["O", 0.0939, 0.2524, 0.8005], ["Si", 0.0149, 0.2337, 0.7471], ["O", 0.8726, 0.8919, 0.5688], ["O", 0.6378, 0.9628, 0.7886], ["O", 0.061, 0.3706, 0.4102], ["O", 0.0991, 0.8403, 0.619], ["Ca", 0.6954, 0.575, 0.7351], ["O", 0.3873, 0.9169, 0.8449], ["Ca", 0.1043, 0.3706, 0.2749], ["O", 0.9762, 0.488, 0.4963], ["O", 0.8533, 0.4505, 0.591], ["Ca", 0.9174, 0.4693, 0.4104], ["O", 0.201, 0.8484, 0.7468], ["O", 0.2714, 0.1532, 0.7531], ["O", 0.6743, 0.6933, 0.7969], ["Ca", 0.1473, 0.9186, 0.2508], ["Ca", 0.5011, 0.2747, 0.2727], ["Ca", 0.4212, 0.7973, 0.7814], ["O", 0.6265, 0.012, 0.4502], ["O", 0.434, 0.0401, 0.4898], ["O", 0.6209, 0.503, 0.2747], ["O", 0.5174, 0.738, 0.5203], ["Ca", 0.6748, 0.1391, 0.734], ["O", 0.4867, 0.7236, 0.307], ["O", 0.6418, 0.7459, 0.6527], ["Ca", 0.5988, 0.6199, 0.4613], ["O", 0.6621, 0.1039, 0.5437], ["O", 0.987, 0.2595, 0.6039], ["O", 0.2788, 0.7188, 0.5361], ["O", 0.8923, 0.1947, 0.2886], ["O", 0.0418, 0.9001, 0.3225], ["Ca", 0.6238, 0.376, 0.8418], ["O", 0.5938, 0.2007, 0.7998], ["O", 0.5429, 0.7329, 0.4019], ["O", 0.8901, 0.7717, 0.7171], ["Ca", 0.8862, 0.2802, 0.5349], ["O", 0.359, 0.5783, 0.7788], ["O", 0.8209, 0.5291, 0.7874], ["H", 0.3666, 0.5069, 0.2317], ["H", 0.881, 0.9072, 0.2028], ["H", 0.5734, 0.5483, 0.2862], ["H", 0.2408, 0.1996, 0.2328], ["H", 0.7957, 0.3238, 0.918], ["H", 0.1979, 0.5679, 0.791], ["H", 0.9513, 0.6003, 0.9149], ["H", 0.6763, 0.5551, 0.9273]]}, "definitions": "The barrier for holes is the channel's valence edge less the insulator's, and that for electrons is the insulator's conduction edge less the channel's. By our own rule, the glass's valence edge passes over one filled level for every 20 anions, which in oxides usually puts it 0.2 to 0.7 eV under the highest, and with nitrogen can put it further. Its conduction edge passes over up to as many empty levels that are spread over fewer than ten atoms.", "run_times": ["r²SCAN and HSE06 on the channel in our DFT code, 2 runs (3 to 12 atoms): 24 to 45 s each on 16 vCPUs (AMD EPYC, Intel Xeon).", "melt, quench and vibrations of the glass with PET-MAD, 6 runs (110 atoms): 2,308 to 2,383 s each on 4 vCPUs (AMD EPYC).", "r²SCAN relaxation of the glass in our DFT code, 6 runs (110 atoms): 135 to 1,179 s each on 16 vCPUs (AMD EPYC, Intel Xeon).", "levels of the glass in our DFT code, once with HSE06 and twice with dielectric-dependent PBE0, 6 runs (110 atoms): 240 to 661 s each on 16 vCPUs (AMD EPYC).", "melt and quench of the film with PET-MAD, 16 runs (144 atoms): 2,120 to 3,485 s each on 4 vCPUs (AMD EPYC).", "relaxation of the sheet on the film with PET-MAD and D3, 16 runs (180 atoms): 430 to 1,348 s each on 4 vCPUs (AMD EPYC).", "r²SCAN+rVV10 relaxation of the stack in our DFT code, 16 runs (180 atoms): 93 to 253 s each on 16 vCPUs (AMD EPYC, Intel Xeon)."]}